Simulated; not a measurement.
{"formula": "Ni2P", "space_group": "P-62m", "property": "dilute substitutional solute", "of": {"solute": "As"}, "method": {"name": "r²SCAN supercell, relaxed in a fixed cell and corrected for its strain", "program": "dft", "known_error": "In pure non-magnetic metals, plain r²SCAN missed 22 measured heats of solution by 0.13 eV on average and up to 0.5, 32 changes of volume by 0.6 Å³ and up to 3.8, with transition metals' the worst, and 18 bindings with a vacancy by 0.07 eV and up to 0.2, and all three heats at saturation were 0.3 to 0.7 eV too high; no compound was checked."}, "notes": ["One atom of As took the place of one of P or Ni in a supercell of 81 atoms that repeats every 10.1 Å, and the atoms were relaxed in the fixed cell. Each of four unlike sites was calculated.", "An element's sites are numbered in the order in which the structure lists them.", "The remaining notes are on the crystal's structure and ground state.", "A real form can lie above another if it is made at high pressure or temperature. DFT can also misrank two forms, as r²SCAN puts rutile above anatase, and hcp Co above bcc."], "values": {"replaces": "P", "site": ["P", "2d", "1/3", "2/3", 0.5], "heat_of_solution_from_its_element_eV": 0.15, "chemical_potential_of_the_replaced_atom_for_that_heat_from_its_element_eV": -0.6, "heat_of_solution_at_saturation_eV": 0.35, "change_of_volume_Å3_per_solute_atom": 4.2}, "structure": {"cell": {"a": 5.809, "c": 3.353}, "sites": [["Ni", "3f", 0.4009, 0, 0], ["Ni", "3g", 0.7412, 0, 0.5], ["P", "1a", 0, 0, 0], ["P", "2d", "1/3", "2/3", 0.5]], "relaxed_in": "r²SCAN", "starting_structure": "a measured one from the Crystallography Open Database"}, "ground_state": {"method": "r²SCAN", "program": "dft", "energy_above_hull_meV_per_atom": 33, "magnetic_order": "none"}, "notes_on_the_results": {"notes": ["Its heat of solution on P2 is 0.15 eV, counted from black As (space group Cmce, not its usual form). That is for the growth of the host that favours the solute most, with a chemical potential, counted from the element at 0 K, of −0.60 eV for P, in equilibrium with solid Ni₁₁P₈ (structure by analogy) and solid Ni₁₂P₅ from the Materials Project. The heat would be 0.50 eV on P1, 2.48 eV on Ni1 and 3.31 eV on Ni2, in the growth that favours each. At saturation the heat on P2 is 0.35 eV, with chemical potentials, counted from the elements at 0 K, of −0.20 eV for As and −0.60 eV for P, in equilibrium with solid Ni₁₁P₈ (structure by analogy), solid Ni₁₂P₅ from the Materials Project and solid NiAs₂ from the Materials Project. That heat depends on how stable solid Ni₁₁P₈ really is, for which only a predicted structure was used. The higher the heat at saturation, the less dissolves.", "With the As on P2, relaxing moves the nearest atoms: 9 Ni by 0.09 Å outwards. The As stays on the site, and as nearest neighbours has 9 Ni at 2.27 to 2.54 Å. By the cell's stress and the host's bulk modulus, each atom of As would swell the crystal by 4.2 Å³, or 38% of a mean atom's volume. This state has no moments, and no run started with one on the solute.", "On P1 the As would change the volume by +4.4 Å³, and has 9 Ni at 2.33 to 2.39 Å. On Ni1 it would change the volume by +11.4 Å³, ends 0.53 Å off the site, and has 5 P at 2.38 to 2.81 Å and 5 Ni at 2.57 to 2.80 Å. On Ni2 it would change the volume by +16.1 Å³, ends 0.97 Å off the site, and has 2 Ni at 2.19 to 2.54 Å and 3 P at 2.31 Å.", "No site between the atoms was calculated. Each cell was relaxed again after the As had been pushed 0.3 Å off its place, so that no symmetry could hold it. That lowered the cell's energy by 0.04 eV for the lone As on Ni1 and 0.33 eV for the lone As on Ni2, and the results above are for those forms. A lower form may still have been missed. Zero-point motion and the entropy of vibrations are left out.", "The remaining notes are on the crystal's structure and ground state.", "The crystal lies 33 meV per atom above another structure of this formula, one from Alexandria in space group Fm-3m."]}, "run_times": {"this_property": ["Choice of a supercell: 2 s on 16 vCPUs (AMD EPYC).", "r²SCAN single point, 3 runs (9 atoms, 1,944 k-points): 27 to 33 s each on 4 vCPUs (AMD EPYC), summing to 88 s.", "r²SCAN single point, 12 runs (81 atoms): from 66 s (3×3×3 k-mesh, spin-polarised) to 7.6 min (6×6×6 k-mesh) on 16 vCPUs (AMD EPYC), summing to 39 min.", "r²SCAN relaxation in a fixed cell, 14 runs (81 atoms, 3×3×3 k-mesh): from 43 s (4 steps) to 4.3 min (11 steps) on 16 vCPUs, summing to 26 min.", "Together these used 17 vCPU-hours.", "Its runs, timed or not, include those on the perfect crystal, but not any shared ones behind its elements' energies and its competing phases."]}}